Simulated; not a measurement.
{"formula": "Cu2CdSiSe4", "space_group": "I-42m", "property": "effective masses", "method": {"name": "r²SCAN without spin–orbit coupling or phonons, as the bare bands' conductivity masses, averaged over each edge's carriers at 300 K", "program": "The DFT code and BoltzTraP2 26.3.1"}, "notes": ["A carrier's mass is the harmonic mean over directions.", "The distance to the next band is the least at one k-point, among the states within 0.1 eV of the edge.", "Spin–orbit coupling splits a degenerate valence top, and can make the holes' density-of-states mass lighter.", "The remaining notes are on the crystal's structure and ground state.", "r²SCAN puts Cu's and Ag's filled d levels too high, so such a compound's gap is typically 0.6 to 1.1 eV too narrow, and can close."], "caution": "Some of these results are doubtful; see the notes after them.", "structure": {"cell": {"a": 5.735, "c": 10.891}, "sites": [["Cu", "4d", 0, 0.5, 0.25], ["Cd", "2a", 0, 0, 0], ["Si", "2b", 0, 0, 0.5], ["Se", "8i", 0.2229, 0.2229, 0.3687]], "relaxed_in": "r²SCAN", "starting_structure": "a calculated one from the Alexandria database"}, "values": {"electron_mass_mₑ": 0.12, "electron_masses_by_direction_mₑ": {"in the ab plane": 0.12, "along c": 0.12}, "electron_density_of_states_mass_mₑ": 0.11, "effective_density_of_conduction_states_at_300_K_per_cm3": 9.7e+17, "conduction_bottom_at": "Γ", "distance_to_the_next_conduction_band_eV": 1.15, "hole_mass_mₑ": 0.8, "hole_masses_by_direction_mₑ": {"in the ab plane": 0.84, "along c": 0.74}, "hole_density_of_states_mass_mₑ": 1.9, "effective_density_of_valence_states_at_300_K_per_cm3": 6.8e+19, "valence_top_at": "Γ", "distance_to_the_next_valence_band_eV": 0.0}, "ground_state": {"method": "r²SCAN", "program": "dft", "energy_above_hull_meV_per_atom": 0, "magnetic_order": "none"}, "notes_on_the_results": {"notes": ["Two bands meet at the valence top.", "The gap of these bands, 0.75 eV, is well under HSE06's with spin–orbit coupling, 1.48, so a light band's mass is probably too light."], "on_the_method": {"known_error": "These bands' gap is far from HSE06's, which our tests don't cover, and a light band's mass can then be off by a factor of two or more."}}, "run_times": {"this_property": ["r²SCAN single point with band energies (8 atoms, 147 k-points, bands at 38 k-points): 23 s on 4 vCPUs (AMD EPYC).", "r²SCAN single point with band energies, 5 runs (8 atoms, 147 k-points): from 14 s (bands at 192 k-points) to 22 s (bands at 256 k-points) on 16 vCPUs (AMD EPYC), summing to 97 s.", "BoltzTraP2, band interpolation and Boltzmann transport (8 atoms, 4 bands, 718 irreducible k-points): 20 s on 4 vCPUs (Intel Xeon).", "Together these used 29 vCPU-minutes."]}}